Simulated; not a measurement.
{"formula": "Zr2Co2Ag", "space_group": "P4/mbm", "property": "relaxed structure and formation energy", "method": {"name": "r²SCAN", "program": "dft", "known_error": "On magnetic metals in our tests, it missed measured formation enthalpies by 0.08 eV per atom and volumes by 2% on average. Its competing phases and elements may have used any of our builds. Put on one zero, their energies agreed within 0.13 meV per atom in nine of ten, but about one magnetic run in fifty ended in another state."}, "notes": ["A learned potential took the relaxation's first steps, and DFT finished it. No distortion of lower symmetry was looked for, except any that an order of spins or orbitals brings, so the crystal may be unstable against one.", "The hull is built from a list of measured and predicted phases of these elements, in the same method. Most of those were relaxed by a learned potential and then loosely by DFT, which in a few left the potential's cell as it was.", "In our tests the cohesive energies of 22 transition metals missed by 0.4 eV per atom on average, and a compound carries its elements' errors in proportion.", "The states at the Fermi level are averaged over about 0.1 eV.", "The formation energy is relative to ω-Zr (lower in r²SCAN than its usual form), ferromagnetic fcc Co (lower in r²SCAN than its usual form) and fcc Ag.", "Our list of phases has no other structure of this formula, so none was compared.", "r²SCAN puts the magnetic metals Cr, Fe and Co too low in energy beside many of their compounds, so one that has been made can seem unstable, most of all where that element is among its competing phases. In our tests, the formation energies of CoSb, Co₂P, Zr₂Co, HfCo₂, FeGe, FeSi and Cr₃Si lay about 0.1 to 0.2 eV per atom above measured ones, but those of Pt's alloys with Cr or Fe (CrPt₃, FePt, FePt₃ and Fe₃Pt) lay about as far below.", "r²SCAN can give a metal moments that are too large, or that the real one lacks, and can choose the wrong order."], "values": {"formation_energy_eV_per_atom": -0.16, "energy_above_hull_meV_per_atom": 94, "cohesive_energy_eV_per_atom": 4.9, "band_gap_eV": 0.0, "states_at_fermi_level_per_eV_per_atom": 0.68, "unenhanced_sommerfeld_coefficient_mJ_per_K2_per_mol_of_atoms": 1.61, "density_g_per_cm3": 8.13, "volume_Å3_per_atom": 16.68, "magnetic_order": "antiferromagnetic", "kind_of_order_is_decided_in_this_method": true, "net_moment_μB_per_formula_unit": 0.0, "dimensions_of_bonding": 3, "is_polar": false, "nearest_neighbours_Å": {"Co–Co": 2.4, "Zr–Co": 2.64, "Co–Ag": 2.84}, "neighbours": {"Zr": "6 Co (2 at 2.64 and 4 at 2.69 Å), 4 Ag at 3.10 Å and 2 Zr at 3.28 Å", "Co": "1 Co at 2.40 Å, 6 Zr (2 at 2.64 and 4 at 2.69 Å) and 2 Ag at 2.84 Å", "Ag": "4 Co at 2.84 Å, 8 Zr at 3.10 Å and 2 Ag at 3.28 Å"}, "lowest_mixture_of_other_formulas": [{"formula": "ZrCo", "space_group": "Pm-3m", "share_of_atoms": 0.8, "formation_energy_eV_per_atom": -0.318, "structure_is_from": "the Materials Project"}, {"formula": "Ag", "share_of_atoms": 0.2}], "energy_above_that_mixture_meV_per_atom": 94}, "structure": {"cell": {"a": 7.129, "c": 3.283}, "sites": [["Zr", "4g", 0.1751, 0.6751, 0], ["Co", "4h", 0.3808, 0.8808, 0.5], ["Ag", "2b", 0, 0, 0.5]], "relaxed_in": "r²SCAN", "before_relaxation": {"source": "a calculated one from the Alexandria database", "space_group": "P4/mbm", "cell": {"a": 7.144, "c": 3.248}, "sites": [["Zr", "4g", 0.1642, 0.6642, 0], ["Co", "4h", 0.3683, 0.8683, 0.5], ["Ag", "2b", 0, 0, 0.5]]}}, "run_times": {"relaxation_and_ground_state": ["The learned potential PET-OMat, first guess at the structure, which DFT may not use (10 atoms): 10 s on 4 vCPUs (Intel Xeon).", "r²SCAN single point, 9 runs (10 atoms): from 14 s (252 k-points, light settings) to 85 s (252 k-points, spin-polarised, light settings) on 4 vCPUs (AMD EPYC), summing to 5.2 min.", "r²SCAN single point, 7 runs (spin-polarised): from 17 s (20 atoms, 160 k-points, light settings) to 23 s (20 atoms, 126 k-points, light settings) on 16 vCPUs (AMD EPYC), summing to 2.2 min.", "r²SCAN relaxation, 3 runs (10 atoms, spin-polarised): from 12 s (216 k-points, 4 steps) to 34 s (216 k-points, 7 steps) on 16 vCPUs (AMD EPYC), summing to 66 s.", "r²SCAN single point (20 atoms, 128 k-points, spin-polarised, light settings): 46 s on 16 vCPUs (AMD EPYC).", "r²SCAN single point with band energies (10 atoms, 500 k-points, bands at 246 k-points, spin-polarised): 27 s on 16 vCPUs (AMD EPYC).", "Together these used 94 vCPU-minutes."]}}